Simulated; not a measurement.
{"series": "BH3* → BH2* + H* on Rh(211)", "what_changes": "the layer that covers the face", "about": "These values are gathered from the members' own records, and the series may have further members that aren't given here. A pair of members is compared in the methods that have both. The methods disagree on it if two put it in opposite orders, each by more than any stated margin, and it's otherwise too close to tell if one is within that margin. Signs are counted likewise. A percentage is null where the mean size is within the margin. Agreement between methods doesn't show that they're right.", "quantities": [{"quantity": "the top above the free molecule, in eV", "methods_and_checks": ["Plane-wave PAW DFT. rev-vdW-DF2 made the structures and vibrations, from starts that learned potentials proposed, and r²SCAN+rVV10, optB88-vdW and RPBE are single points on those structures. optB88-vdW is close kin to rev-vdW-DF2, so their agreement shows little. RPBE has no dispersion, so it binds large fragments too weakly, to the slab and to each other. A star marks what is adsorbed. Energies are electronic, with no zero-point energy unless they say so. PET-MAD ran with D3 dispersion. A covered cell keeps its whole layer, and no barrier to getting through that is counted. Against 15 barriers of small molecules on Ru, Rh, Ir and NiAl, derived from measurements (three are those of functionals that match molecular beams, one of them RPBE), the mean absolute error was 0.41 eV (46% of the mean size) in rev-vdW-DF2, 0.50 (55%) in r²SCAN+rVV10, 0.35 (39%) in optB88-vdW and 0.16 (18%) in RPBE. On average rev-vdW-DF2 put the 7 from the gas 0.56 eV (77%) too low, the 5 splittings on the surface 0.29 eV (31%) too low and the 3 recombinations 0.28 eV (22%) too high. In rev-vdW-DF2, 29 differences between them of over 0.2 eV (0.87 on average) were 58% off, and 86% had the right sign. So rev-vdW-DF2 missed our pass mark (0.2 eV and 25%, with differences under 50% off and 85% right in sign). RPBE met it. Trends between faces are barely tested. No measured case had a halogen, a precursor or a large ligand, or was on Mo or a silicide. That check is of clean faces. Among spectators only two values were checked, water's binding among O on Ru and CO's barrier to burning among O on Rh (with 0.44 of a layer, against the measured 0.5), and the mean absolute error was 0.18 eV (20% of the mean size) in rev-vdW-DF2, 0.33 (37%) in r²SCAN+rVV10, 0.18 (21%) in optB88-vdW and 0.27 (30%) in RPBE. These are too few for a pass."], "members": [{"member": "none", "rev-vdW-DF2": -2.52, "r²SCAN+rVV10": -2.83, "optB88-vdW": -2.33, "RPBE": -2.0}, {"member": "acac*, 3 in the cell, or 1.7 a nm² (acac is acetylacetonate, C5H7O2)", "note": "Its own record lists doubts.", "rev-vdW-DF2": -2.63, "r²SCAN+rVV10": -2.97, "optB88-vdW": -2.34, "RPBE": -1.86}, {"member": "hfac*, 3 in the cell, or 1.7 a nm² (hfac is hexafluoroacetylacetonate, C5HO2F6)", "note": "Its own record lists doubts. ", "rev-vdW-DF2": -2.44, "r²SCAN+rVV10": -2.7, "optB88-vdW": -2.26, "RPBE": -1.82}, {"member": "Cl*, 6 in the cell, or 5.6 a nm²", "note": "Its own record lists doubts.", "rev-vdW-DF2": -1.82, "r²SCAN+rVV10": -2.12, "optB88-vdW": -1.58, "RPBE": -1.01}, {"member": "B*, 11 in the cell, or 10.3 a nm²", "rev-vdW-DF2": -2.31, "r²SCAN+rVV10": -2.62, "optB88-vdW": -2.07, "RPBE": -1.71}], "agreement": {"margin": 0.05, "all methods but RPBE": {"on_each_member's_sign": {"agree": 5, "disagree": 0}, "on_each_pair's_order": {"agree": 9, "disagree": 0, "too_close_to_tell": 1}}, "all methods": {"on_each_member's_sign": {"agree": 5, "disagree": 0}, "on_each_pair's_order": {"agree": 8, "disagree": 1, "too_close_to_tell": 1}}, "r²SCAN+rVV10 against rev-vdW-DF2": {"on_each_member's_sign": {"agree": 5, "disagree": 0}, "on_each_pair's_order": {"agree": 10, "disagree": 0}, "mean_difference": -0.304, "mean_absolute_difference_as_percent_of_the_mean_size": 13.0, "mean_absolute_difference_in_changes_between_members_as_percent_of_their_mean_size": 9.3}, "optB88-vdW against rev-vdW-DF2": {"on_each_member's_sign": {"agree": 5, "disagree": 0}, "on_each_pair's_order": {"agree": 9, "disagree": 0, "too_close_to_tell": 1}, "mean_difference": 0.228, "mean_absolute_difference_as_percent_of_the_mean_size": 9.7, "mean_absolute_difference_in_changes_between_members_as_percent_of_their_mean_size": 14.8}, "RPBE against rev-vdW-DF2": {"on_each_member's_sign": {"agree": 5, "disagree": 0}, "on_each_pair's_order": {"agree": 8, "disagree": 1, "too_close_to_tell": 1}, "mean_difference": 0.664, "mean_absolute_difference_as_percent_of_the_mean_size": 28.3, "mean_absolute_difference_in_changes_between_members_as_percent_of_their_mean_size": 41.0}}}]}